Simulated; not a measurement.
{"material": "Im-3m Ir₃Ge₇(100) on I4₁/amd YSi₂(001)", "family": "joints between two conductors", "design": {"substrate": "YSi2", "film": "Ir3Ge7", "fit": 1}, "method": "One abrupt interface between two stoichiometric slabs in vacuum, at 0 K, with the film strained to the substrate. Indices are on the axes of each space group's standard setting. Each crystal was relaxed beforehand in r²SCAN+rVV10 in VASP. The learned potential PET-MAD ranked its faces and endings, and with D3 chose the arrangement, and but for magnetic metals and some other magnets set the film's thinning and inner displacements and each slab's far face, which DFT holds as they are. r²SCAN+rVV10 in our DFT code (PAW, 480 eV, dipole correction) relaxed up to 6 Å on each side of the interface, and the same atoms of each slab alone, for up to three pairs of endings. The values are those of the pair with the highest work of separation less the cost of its two cuts, which is the potential's. That pair's bare film is then compared, by its shape, with a table, made once beforehand, of the substrates that this library's calculations relaxed for the same cut of its face. Here the most like of them lies clearly above the lowest in a cell that tiles this one, of those with no more paired anions. So the film is also started from that lowest slab, strained to fit, and relaxed and run in the same way as the search's. It ends 0.26 J/m² lower, so the work of separation, the film's bare levels and the contact potential are that film's.", "check_against_measurements": {"summary": "The works were compared with published values for 30 pairs. The 6 pairs of solid elements, whose values rest on estimated surface energies, were 0.27 J/m² off (root mean square), but the 24 of a metal on a carbide, nitride or boride, mostly measured as liquid drops and then raised by 28% (the median by which the solid metals' calculated surface energies exceed their liquids' measured surface tensions), were 1.3 J/m² too high on average, and their differences hardly beat predicting none (1.15 against 1.26 J/m²). The work functions of 41 faces, nearly all of elements, were 0.31 eV off, and 0.11 eV too low on average. Works between other compounds, and the distance, are unchecked. About a fifth of the library was added after this comparison: most of its magnets, ordered alloys and semimetals, every crystal of over 24 atoms, and those with Pr, Nd or a noble gas.", "properties": {"work of separation": {"bar": "missed, with an error in a change of 1.18 J/m², against a bar of 0.45 and 1.44 for predicting no change", "least_change_taken_as_resolved": "1.45 J/m²"}, "contact potential": {"bar": "missed, with an error in a change of 0.41 eV, against a bar of 0.30 and 0.82 for predicting no change", "least_change_taken_as_resolved": "0.45 eV"}}}, "warnings": ["Nothing tests how far the two crystals would react in time, or whether this interface could be grown. Other faces, endings or oxygen contents can give very different values."], "caution": "Some of these results are doubtful; see the notes after them.", "substrate": {"formula": "YSi2", "space_group": "I4_1/amd", "lattice_lengths_A": [3.953, 3.953, 14.593], "face": "(001)", "cells_in_the_ending": 1, "outer_planes_before_relaxing": "Si, Y at 1.2 Å, Si at 2.4 Å", "on_the_relaxed_bare_face": "each element's outermost atom lies at a depth of 0.0 Å for Si and 1.1 Å for Y", "bare_work_function_eV": 4.53}, "film": {"formula": "Ir3Ge7", "space_group": "Im-3m", "lattice_lengths_A": [8.674, 8.674, 8.674], "face": "(100)", "cells_in_the_ending": 1, "outer_planes_before_relaxing": "Ge₂, IrGe₄ at 0.7 Å, Ir₄Ge₄ at 2.2 Å", "on_the_relaxed_bare_face": "each element's outermost atom lies at a depth of 0.0 Å for Ge and 1.2 Å for Ir", "note": "The lattice lengths are the unstrained crystal's, and the bare levels the strained film's.", "bare_work_function_eV": 4.39}, "fit": "1 cell of Ir₃Ge₇(100) on 5 of YSi₂(001), with [010] along [2-10], in 78.1 Å² and 120 atoms; the film is strained by +1.9% and +1.9% in the plane and −1.2% along its normal", "values": {"work_of_separation_J_per_m2": 2.0, "shortest_distance_across_A": 2.46, "contact_potential_eV": -0.15}, "standard_errors": {}, "definitions": {"work_of_separation_J_per_m2": "The energy to part the interface into two relaxed slabs, with the film still strained.", "shortest_distance_across_A": "The shortest distance between an atom of the substrate and one of the film.", "contact_potential_eV": "The film's work function less the substrate's, on the bare faces that join."}, "search": ["the learned potential PET-MAD, with D3's dispersion, relaxed 32 placings of 3 pairs of endings, and has a work of separation of 2.16 J/m² for this one, against its own bare slabs", "YSi₂ ends, before relaxing and in one cell of its face, in Si, Y at 1.2 Å, Si at 2.4 Å", "Ir₃Ge₇ ends, before relaxing and in one cell of its face, in Ge₂, IrGe₄ at 0.7 Å, Ir₄Ge₄ at 2.2 Å"], "other_endings": ["with Ir₃Ge₇ ending in Ge, IrGe₄ at 0.7 Å, Ir₄Ge₄ at 2.2 Å (the cut goes through a plane of Ge₂, and leaves it partly filled, with Ge), the search's own cells rank 0.21 J/m² behind in the same DFT, and that pair was taken no further", "with Ir₃Ge₇ ending in IrGe₄, Ir₄Ge₄ at 1.5 Å, IrGe₄ at 2.9 Å, the search's own cells rank 0.34 J/m² behind in the same DFT, and that pair was taken no further"], "bonding": "shortest distance across 2.46 Å (Ir–Si, the film's atom first); contacts within 1.17 times their covalent radii and 0.7 Å of both atoms' shortest: Ir–Si 5.1 per nm² at 2.46–2.52 Å, Ge–Si 15.4 per nm² at 2.56–2.67 Å, Ge–Y 10.2 per nm² at 3.01–3.22 Å", "structure": {"cell_A": [[3.953, 7.905, 0.0], [-7.905, 3.953, 0.0], [0.0, 0.0, 40.32]], "symbols": "Si Y Si Si Y Si Si Y Si Si Y Si Si Y Si Si Y Si Si Y Si Si Y Si Si Y Si Si Y Si Si Y Si Si Y Si Si Y Si Si Y Si Si Y Si Si Y Si Si Y Si Si Y Si Si Y Si Si Y Si Ge Ge Ge Ge Ir Ir Ir Ir Ir Ge Ge Ge Ge Ir Ge Ge Ge Ge Ge Ge Ge Ge Ge Ge Ir Ir Ir Ir Ir Ge Ge Ge Ge Ir Ge Ge Ge Ge Ge Ge Ge Ge Ge Ge Ir Ir Ir Ir Ir Ge Ge Ge Ge Ir Ge Ge Ge Ge Ge Ge", "substrate_atoms": 60, "positions_from_the_learned_potential_A": [[-1.97, 3.95, 7.11], [-3.95, 5.93, 8.21], [-1.97, 3.95, 9.4], [-1.97, 5.93, 10.65], [-3.95, 3.95, 11.84], [-1.98, 5.93, 12.96], [-3.95, 5.93, 14.21], [-2.0, 3.93, 15.36], [-3.93, 5.91, 16.56], [-3.96, 3.94, 17.9], [-1.93, 5.87, 18.84], [0.49, 7.52, 20.4], [-1.97, 7.9, 7.11], [-3.95, 9.88, 8.21], [-1.97, 7.9, 9.4], [-1.97, 9.88, 10.65], [-3.95, 7.9, 11.84], [-1.98, 9.88, 12.96], [-3.95, 9.88, 14.21], [-1.98, 7.91, 15.33], [-3.88, 9.9, 16.53], [-3.89, 7.9, 17.84], [-2.06, 9.93, 18.88], [-3.96, 3.95, 20.33], [-5.93, 3.95, 7.11], [0.0, 1.97, 8.21], [-5.93, 3.95, 9.4], [-5.93, 5.93, 10.65], [-3.95, 11.86, 11.84], [-5.93, 5.93, 12.96], [0.0, 1.98, 14.21], [-5.91, 3.97, 15.35], [0.01, 1.99, 16.54], [-7.85, 3.99, 17.87], [-5.86, 6.04, 18.84], [-4.45, 8.34, 20.45], [-5.93, 7.9, 7.11], [0.0, 5.93, 8.21], [-5.93, 7.9, 9.4], [1.98, 5.93, 10.65], [-0.0, 3.95, 11.84], [1.98, 5.93, 12.96], [0.0, 5.93, 14.21], [-5.91, 7.9, 15.39], [-0.07, 5.92, 16.54], [-0.04, 3.93, 17.89], [1.99, 5.93, 18.53], [3.54, 7.37, 20.46], [1.98, 7.9, 7.11], [0.0, 9.88, 8.21], [1.98, 7.9, 9.4], [-1.97, 1.97, 10.65], [-0.0, 7.9, 11.84], [-1.98, 1.98, 12.96], [-3.95, 1.98, 14.21], [1.97, 7.91, 15.4], [-0.03, 9.88, 16.57], [-0.07, 7.9, 17.88], [-2.03, 1.86, 18.83], [0.35, 4.48, 20.41], [-3.31, 2.05, 33.19], [-4.57, 5.83, 33.21], [-5.8, 3.33, 33.19], [-2.08, 4.57, 33.19], [1.98, 5.91, 32.64], [-2.6, 6.64, 31.68], [-1.34, 9.17, 31.68], [-6.64, 5.29, 31.68], [-1.26, 2.6, 31.68], [0.89, 3.74, 32.37], [3.06, 8.09, 32.34], [-0.19, 7.01, 32.35], [-3.75, 8.78, 32.36], [1.98, 5.93, 30.17], [-4.62, 5.96, 30.37], [-3.28, 1.94, 30.36], [-1.93, 4.62, 30.36], [-5.96, 3.28, 30.36], [0.0, 1.97, 29.62], [-1.97, 7.9, 29.62], [-5.27, 7.92, 28.9], [1.33, 7.88, 28.9], [0.03, 5.27, 28.9], [-3.97, 10.53, 28.9], [-3.95, 3.96, 28.87], [-0.63, 0.72, 27.47], [0.64, 3.24, 27.47], [-0.71, 7.27, 27.47], [-3.23, 8.54, 27.47], [-0.98, 9.88, 27.47], [-2.96, 5.93, 27.47], [-5.93, 4.94, 27.47], [-1.97, 2.96, 27.47], [-3.95, 3.95, 26.09], [1.32, 7.89, 26.04], [-5.26, 7.91, 26.05], [-3.96, 10.54, 26.05], [0.02, 5.27, 26.04], [-1.98, 7.9, 25.34], [0.0, 1.97, 25.34], [-3.31, 1.96, 24.63], [-4.59, 5.94, 24.63], [-5.94, 3.32, 24.63], [-1.96, 4.59, 24.63], [1.99, 5.93, 24.48], [-2.55, 6.61, 23.24], [-1.39, 9.19, 23.24], [-6.61, 5.36, 23.24], [-1.28, 2.56, 23.24], [0.96, 3.95, 23.14], [2.99, 7.92, 23.12], [-0.02, 6.94, 23.15], [-3.95, 8.86, 23.12], [1.88, 5.93, 21.66], [-4.6, 6.06, 21.74], [-3.32, 1.86, 21.74], [-1.88, 4.58, 21.74], [-6.07, 3.33, 21.76], [0.0, 1.98, 21.07], [-1.97, 7.89, 21.08]], "relaxed_positions_A": [[-1.97, 3.95, 7.11], [-3.95, 5.93, 8.21], [-1.97, 3.95, 9.4], [-1.97, 5.93, 10.65], [-3.95, 3.95, 11.84], [-1.98, 5.93, 12.96], [-3.95, 5.93, 14.21], [-2.0, 3.92, 15.35], [-3.91, 5.87, 16.58], [-3.96, 3.94, 17.97], [-1.94, 5.87, 18.86], [0.58, 7.59, 20.44], [-1.97, 7.9, 7.11], [-3.95, 9.88, 8.21], [-1.97, 7.9, 9.4], [-1.97, 9.88, 10.65], [-3.95, 7.9, 11.84], [-1.98, 9.88, 12.96], [-3.95, 9.88, 14.21], [-1.98, 7.91, 15.31], [-3.88, 9.9, 16.54], [-3.9, 7.88, 17.83], [-2.04, 9.94, 18.87], [-3.97, 3.96, 20.41], [-5.93, 3.95, 7.11], [0.0, 1.97, 8.21], [-5.93, 3.95, 9.4], [-5.93, 5.93, 10.65], [-3.95, 11.86, 11.84], [-5.93, 5.93, 12.96], [0.0, 1.98, 14.21], [-5.91, 3.98, 15.35], [0.0, 1.99, 16.54], [-7.87, 3.99, 17.85], [-5.88, 6.01, 18.81], [-4.56, 8.27, 20.49], [-5.93, 7.9, 7.11], [0.0, 5.93, 8.21], [-5.93, 7.9, 9.4], [1.98, 5.93, 10.65], [0.0, 3.95, 11.84], [1.98, 5.93, 12.96], [0.0, 5.93, 14.21], [-5.91, 7.89, 15.38], [-0.07, 5.91, 16.55], [-0.04, 3.93, 17.89], [1.99, 5.93, 18.52], [3.46, 7.4, 20.46], [1.98, 7.9, 7.11], [0.0, 9.88, 8.21], [1.98, 7.9, 9.4], [-1.97, 1.97, 10.65], [0.0, 7.9, 11.84], [-1.98, 1.98, 12.96], [-3.95, 1.98, 14.21], [1.96, 7.92, 15.38], [-0.04, 9.92, 16.58], [-0.06, 7.93, 17.87], [-2.01, 1.9, 18.8], [0.41, 4.44, 20.42], [-3.32, 2.05, 33.21], [-4.57, 5.83, 33.23], [-5.8, 3.33, 33.21], [-2.08, 4.57, 33.21], [1.98, 5.91, 32.66], [-2.6, 6.64, 31.7], [-1.34, 9.17, 31.7], [-6.64, 5.29, 31.7], [-1.26, 2.6, 31.7], [0.89, 3.75, 32.39], [3.06, 8.09, 32.36], [-0.19, 7.01, 32.37], [-3.75, 8.79, 32.38], [1.98, 5.93, 30.19], [-4.62, 5.96, 30.39], [-3.28, 1.94, 30.38], [-1.93, 4.62, 30.38], [-5.97, 3.28, 30.38], [0.0, 1.97, 29.64], [-1.97, 7.9, 29.64], [-5.27, 7.93, 28.92], [1.33, 7.89, 28.92], [0.03, 5.27, 28.92], [-3.97, 10.53, 28.92], [-3.95, 3.96, 28.89], [-0.63, 0.72, 27.49], [0.64, 3.24, 27.49], [-0.71, 7.27, 27.49], [-3.23, 8.54, 27.49], [-0.98, 9.88, 27.49], [-2.96, 5.93, 27.49], [-5.93, 4.94, 27.49], [-1.97, 2.96, 27.49], [-3.95, 3.95, 26.11], [1.32, 7.89, 26.08], [-5.27, 7.92, 26.08], [-3.96, 10.54, 26.07], [0.01, 5.27, 26.07], [-1.98, 7.91, 25.36], [0.0, 1.98, 25.36], [-3.31, 1.97, 24.64], [-4.59, 5.94, 24.65], [-5.93, 3.31, 24.64], [-1.97, 4.6, 24.64], [1.99, 5.93, 24.53], [-2.57, 6.62, 23.25], [-1.38, 9.18, 23.25], [-6.62, 5.34, 23.25], [-1.29, 2.58, 23.24], [0.96, 3.93, 23.2], [2.98, 7.93, 23.16], [-0.03, 6.95, 23.17], [-3.95, 8.86, 23.13], [1.86, 5.93, 21.73], [-4.63, 6.03, 21.76], [-3.3, 1.9, 21.75], [-1.85, 4.62, 21.73], [-6.11, 3.29, 21.75], [0.01, 1.97, 21.07], [-1.98, 7.91, 21.09]], "largest_force_eV_per_A": 0.036}, "notes_on_the_results": {"warnings": ["Alone, the slab of Ir₃Ge₇ has rearranged, moving an atom of Ge by 3.4 Å. Its bare levels are that slab's, and the work is measured against it.", "The joined cell is the search's own, and wasn't started again from the lower bare film, so it may not be the lowest. A lower one would have a higher work, and could have another line-up and dipole.", "The comparison with measurements had each search's own bare slabs and joined cell, so it doesn't test a work that is found this way."]}, "run_times": ["structure search with the learned potential PET-MAD and D3 (120 atoms): 367 s on 16 vCPUs (AMD EPYC).", "r²SCAN+rVV10 relaxation of a slab in our DFT code, 7 runs (60 to 120 atoms): 59 to 491 s each on 16 vCPUs (AMD EPYC, Intel Xeon).", "r²SCAN+rVV10 single point of a slab in our DFT code, 7 runs (60 to 120 atoms): 54 to 254 s each on 16 vCPUs (AMD EPYC, Intel Xeon).", "r²SCAN+rVV10 relaxation of the film that starts from the table's slab in our DFT code (60 atoms): 104 s on 16 vCPUs (Intel Xeon).", "r²SCAN+rVV10 single point of the film that starts from the table's slab in our DFT code (60 atoms): 146 s on 16 vCPUs (Intel Xeon)."]}